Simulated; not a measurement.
{"formula": "Sc4OsCl4", "space_group": "C2/c", "property": "Seebeck coefficient against doping and temperature", "of": {"carriers": "holes"}, "method": {"name": "Boltzmann equation at a constant relaxation time, on r²SCAN's bands with spin–orbit coupling", "program": "The DFT code and BoltzTraP2 26.3.1", "known_error": "In our tests on 18 doped crystals with gaps under 1 eV in r²SCAN, it missed 76 measured coefficients by 24 μV/K in the median, and nine in ten by under 100. Our checks add no k-points between the lines that a note describes, so a value can occasionally be off by several times what they show, above all where many bands cross near an edge, as in a supercell."}, "notes": ["Each mass is that of one parabolic band with as many holes and the same conductivity or Seebeck coefficient. Those are of the holes alone, and count the undoped crystal's own among them.", "While one sign of carrier conducts, the coefficient depends on how the relaxation time changes with energy, and not on its length. The second set of values has scattering in proportion to the density of states, which in doped crystals missed measurements by more, nearly always falling short, and sometimes had the wrong sign.", "The highest power factor is sought among the dopings of 10¹⁷ to 10²¹ per cm³ that give the coefficient the carriers' own sign, and leave the Fermi level within 0.5 eV of the gap.", "Doping only moves the Fermi level in the static crystal's bands, which is crude at 10²¹ per cm³. Phonon drag and polarons are left out, and whether the crystal can be so doped or so heated isn't calculated.", "The remaining notes are on the crystal's structure and ground state.", "With spin–orbit coupling a gap in r²SCAN is usually too narrow, so it needn't be nearer the real one than the gap without."], "caution": "Some of these results are doubtful; see the notes after them.", "structure": {"cell": {"a": 11.408, "b": 11.266, "c": 6.147, "beta": 90.77}, "sites": [["Sc", "8f", 0.0774, 0.1822, 0.484], ["Sc", "8f", 0.1803, 0.0772, 0.0135], ["Os", "4e", 0, 0.9903, 0.25], ["Cl", "8f", 0.1205, 0.3025, 0.1011], ["Cl", "8f", 0.1944, 0.3867, 0.6022]], "relaxed_in": "r²SCAN", "starting_structure": "a calculated one from the Materials Project"}, "values": {"net_doping_per_cm3": [1e+18, 1e+19, 1e+20, 1e+21], "seebeck_coefficient_microvolt_per_K": {"300 K": [683, 485, 286, 85], "600 K": [493, 531, 338, 141], "900 K": [219, 308, 357, 170]}, "seebeck_coefficient_with_scattering_by_density_of_states_microvolt_per_K": {"300 K": [690, 492, 297, 103], "600 K": [614, 537, 341, 134], "900 K": [398, 425, 358, 160]}, "seebeck_coefficient_by_axis_microvolt_per_K": {"best conducting": {"300 K": [688, 489, 291, 87], "600 K": [613, 537, 340, 142], "900 K": [380, 417, 365, 171]}, "second": {"300 K": [609, 410, 209, -11], "600 K": [-481, 382, 257, 53], "900 K": [-506, -470, 113, 100]}, "third": {"300 K": [618, 419, 218, -16], "600 K": [-445, 368, 252, 49], "900 K": [-488, -443, null, 97]}}, "conductivity_over_relaxation_time_1e18_per_ohm_m_s": {"300 K": [0.008, 0.08, 0.79, 7.1], "600 K": [0.012, 0.072, 0.7, 6.6], "900 K": [0.14, 0.16, 0.67, 6.2]}, "conductivity_over_relaxation_time_by_axis_1e18_per_ohm_m_s": {"best conducting": {"300 K": [0.022, 0.22, 2.2, 21], "600 K": [0.032, 0.21, 2.0, 19], "900 K": [0.34, 0.43, 2.0, 18]}, "second": {"300 K": [0.00079, 0.0078, 0.071, 0.27], "600 K": [0.0021, 0.0039, 0.035, 0.19], "900 K": [0.041, 0.033, 0.028, 0.15]}, "third": {"300 K": [0.00075, 0.0075, 0.069, 0.25], "600 K": [0.0019, 0.0039, 0.035, 0.18], "900 K": [0.036, 0.029, 0.028, 0.14]}}, "undoped_seebeck_coefficient_microvolt_per_K": {"600 K": 235, "900 K": 207}, "undoped_seebeck_coefficient_with_scattering_by_density_of_states_microvolt_per_K": {"600 K": 497, "900 K": 394}, "undoped_seebeck_coefficient_by_axis_microvolt_per_K": {"best conducting": {"600 K": 493, "900 K": 374}, "second": {"600 K": -665, "900 K": -508}, "third": {"600 K": -651, "900 K": -491}}, "undoped_conductivity_over_relaxation_time_1e18_per_ohm_m_s": {"600 K": 0.0086, "900 K": 0.14}, "undoped_conductivity_over_relaxation_time_by_axis_1e18_per_ohm_m_s": {"best conducting": {"600 K": 0.02, "900 K": 0.33}, "second": {"600 K": 0.003, "900 K": 0.042}, "third": {"600 K": 0.0028, "900 K": 0.037}}, "undoped_carriers_of_each_sign_per_cm3": {"600 K": 8.2e+17, "900 K": 1.5e+19}, "fermi_level_below_the_valence_band_top_eV": {"300 K": [-0.15, -0.09, -0.03, 0.06], "600 K": [-0.32, -0.22, -0.1, 0.05], "900 K": [-0.33, -0.31, -0.18, 0.02]}, "conductivity_mass_in_electron_masses": {"300 K": [3.5, 3.5, 3.6, 4.0], "600 K": [4.0, 4.0, 4.0, 4.3], "900 K": [4.3, 4.3, 4.3, 4.6]}, "seebeck_mass_in_electron_masses": {"300 K": [4.3, 4.3, 4.2, 3.0], "600 K": [3.2, 3.2, 3.2, 2.8], "900 K": [2.7, 2.7, 2.7, 2.5]}, "highest_power_factor_over_relaxation_time_1e10_W_per_m_K2_s": {"300 K": 8.4, "600 K": 14, "900 K": 18}, "doping_at_that_power_factor_per_cm3": {"300 K": 3e+20, "600 K": 6e+20, "900 K": 9e+20}, "seebeck_coefficient_at_that_power_factor_microvolt_per_K": {"300 K": 183, "600 K": 179, "900 K": 180}, "gap_of_these_bands_eV": 0.73}, "ground_state": {"method": "r²SCAN", "program": "dft", "energy_above_hull_meV_per_atom": 0, "magnetic_order": "none"}, "notes_on_the_results": {"notes": ["The undoped crystal's own electrons and holes change the coefficient by 10 μV/K or more up to 10¹⁸ per cm³ at 600 K and up to 10²⁰ at 900 K, and the second set's often at heavier doping and lower temperature too. Those values hang on the gap, and on giving electrons and holes the same relaxation time. r²SCAN usually makes a gap too narrow. HSE06 gives these bands a gap of 1.30 eV.", "The bands have a gap of 0.73 eV, against a gap of 0.86 eV without spin–orbit coupling.", "Within 0.3 eV of their top, the valence bands have maxima at the zone-boundary point k = (1, 0, 0) (one valley) and at the zone-boundary point k = (1, 0, 0) (one valley, 0.17 eV lower). Here k is in the reciprocal axes of the conventional cell. Valleys with a barrier of under 15 meV between them count as one. Where two bands cross, the interpolation can make the crossing look like a valley.", "The sums count the calculated bands' states within 1.2 eV of the band edges, with BoltzTraP2's limit on the Fermi function's argument (fd._FD_XMAX) set to 60. For the second set, our script finds the mean squared velocity at each energy in bins of 0.005 meV, on up to eight randomly shifted k-meshes.", "BoltzTraP2 interpolated the bands from 353 k-points that symmetry leaves distinct, and misses further points near the edges by about 1 meV. The crystal's lattice planes lie up to 8.0 Å apart, so each k-point near a band edge was put on a line of 16 across the zone, at right angles to those planes. As a check, the sums were repeated with lines of half as many, with other random shifts. That changes the given tables of Seebeck coefficients and conductivities by 4% or less, with a coefficient's size taken as at least 86 μV/K and at most 500. Any that it changes by over 5%, or doesn't give, is null, as is an axis's coefficient wherever its conductivity is. So is any mass or power factor that rests on one, or itself changes by over 10%, or whose best doping isn't settled.", "The undoped values hang on the gap, and the coefficient above all on the assumption that electrons and holes have the same relaxation time. At 300 K so few carriers cross the gap that they aren't given.", "The values without an axis are for grains of all orientations side by side. In so low a symmetry the axes are the conductivity's principal ones, which are found anew at each doping and temperature. It can conduct under 5% as well along the second and along the third as it does at best, so the coefficient there is of little use, and a few carriers of the other sign can set it.", "The remaining notes are on the crystal's structure and ground state.", "At its size, the gap in r²SCAN is typically 20 to 40% too narrow, by our tests, and can be under half the real one."]}, "run_times": {"this_property": ["r²SCAN+SOC single point with band energies, 2 runs (18 atoms, 48 k-points): 32 s (bands at 33 k-points) and 61 s (bands at 93 k-points) on 16 vCPUs (AMD EPYC).", "r²SCAN+SOC single point with band energies, 2 runs (18 atoms, 48 k-points): 3.6 min (bands at 134 k-points) and 3.9 min (bands at 135 k-points) on 16 vCPUs (Intel Xeon).", "BoltzTraP2, band interpolation and Boltzmann transport, 2 runs (18 atoms, 20 bands): 11 s (145 irreducible k-points) and 14 s (353 irreducible k-points) on 4 vCPUs (Intel Xeon).", "BoltzTraP2, band interpolation and search for valleys (18 atoms, 20 bands, 90 irreducible k-points): 2 s on 4 vCPUs (Intel Xeon).", "Together these used 2.5 vCPU-hours."]}}